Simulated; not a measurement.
{"formula": "AgMg2AlSe4", "space_group": "I-42m", "property": "point defect", "of": {"defect": "Mg on Ag's site"}, "method": {"name": "HSE06 supercell at one k-point, with the atoms held where r²SCAN+rVV10 left them after a search in PBEsol, and corrected for its size", "program": "VASP 6.6.1, with our DFT code for the band gap and the permittivities, and pydefect 0.10.1 for the correction", "known_error": "This sort of defect wasn't checked systematically, but donors' levels deeper than 0.1 eV were 0.3 eV from measured ones on average, and anion vacancies' 0.5 eV."}, "notes": ["Charges from +1 to −1 were calculated, in a supercell of 48 atoms whose images lie 11.0 Å apart. There, at one mean-value k-point, away from Γ, VASP relaxed eleven defect structures with PBEsol, and then, with r²SCAN+rVV10, the best at each charge that the defect held. A relaxation stops, often at its first step in the second functional, once it is predicted to gain under 4 meV more in the first or 8 meV in the second, and that gain is counted. One that runs out of steps may have up to 50 meV left. The size correction (after Kumagai and Oba) uses a static permittivity of 7.2 to 7.4 by axis.", "Only the nearest neighbours are listed, so longer bonds may be left out.", "The remaining notes are on the crystal's structure and ground state.", "r²SCAN+rVV10 puts Cu's and Ag's filled d levels too high, so such a compound's gap is typically 0.6 to 1.1 eV too narrow, and can close."], "caution": "Some of these results are doubtful; see the notes after them.", "values": {"host_band_gap_eV": 2.91, "stable_charges": [1, 0], "transition_levels": [{"charges": "+1/0", "above_valence_band_eV": 2.86, "below_conduction_band_eV": 0.05, "kind": "shallow donor"}]}, "structure": {"cell": {"a": 5.972, "c": 11.287}, "sites": [["Ag", "2a", 0, 0, 0], ["Mg", "4d", 0, 0.5, 0.25], ["Al", "2b", 0, 0, 0.5], ["Se", "8i", 0.2305, 0.2305, 0.3775]], "relaxed_in": "r²SCAN+rVV10", "starting_structure": "a calculated one from the Alexandria database"}, "ground_state": {"method": "r²SCAN+rVV10", "program": "our DFT code", "energy_above_hull_meV_per_atom": 10, "magnetic_order": "none"}, "notes_on_the_results": {"notes": ["VASP then ran HSE06 on two of the defect's structures and on the perfect cell, with the atoms held. Those are the states that were stable in r²SCAN or might become so, and the hybrid hasn't tested any other charge. The valence-band top is the perfect cell's highest level, moved by r²SCAN's step from its k-point to the true top, and the gap of 2.9 eV is HSE06's by our DFT code.", "As the Fermi level rises through the gap, the defect's charge goes from +1 to 0. (+1/0) is shallow: no deeper state of its electron was found, and a hydrogen-like model with a calculated band mass of 0.2 free-electron masses binds it by roughly 0.05 eV. No negative state was found to be stable in the gap.", "Counting from the valence-band top, the study from r²SCAN+rVV10's energies, in the same gap, has (+1/0) shallow, about 0.05 eV from the conduction-band bottom by a hydrogen-like model.", "At a charge of +1, it has 4 Se at 2.59 Å, where Ag had 4 Se at 2.66 Å.", "In HSE06 some of the charge is in a band at a charge of 0, so that state is left out.", "At a charge of −1 the extra electrons spread widely from each of the search's usual starting structures that settled in PBEsol, whose conduction band lies too low. So four distorted starting structures were relaxed again at a k-point where that band lies 0.64 eV higher. The lowest structure that kept those electrons localised was relaxed in r²SCAN+rVV10 at the usual k-point, and kept them there too.", "These further numbers aren't settled. A state at a charge of 0 isn't counted, since some of the charge is in a band. If it is counted, then by HSE06's own states, at +1 and 0, (+1/0) lies 0.46 eV inside the conduction band. The energy of so spread an electron depends on the cell. At its one k-point, the perfect crystal's lowest empty level lies 0.89 eV above the conduction-band bottom, and the electron gains up to 0.11 eV by exchange with itself.", "A shallow level's depth isn't the hybrid's own, since the model takes its mass and permittivity from the study in r²SCAN. HSE06 often makes so wide a gap too narrow, by a few tenths of an eV or, in the widest, by over 2 eV, so levels may lie further from one edge or both than is given, and one just inside the true gap may be missed."]}, "run_times": {"this_property": ["Our DFT code, r²SCAN single point, 2 runs (8 atoms): 6 s (75 k-points) and 15 s (200 k-points) on 4 vCPUs (Intel Xeon).", "Our DFT code, r²SCAN single point with band energies, 3 runs (8 atoms): from 6 s (75 k-points, bands at 10 k-points) to 13 s (75 k-points, bands at 50 k-points) on 4 vCPUs (Intel Xeon), summing to 28 s.", "Our DFT code, HSE06 single point with band energies (8 atoms, 75 k-points, bands at 1 k-point): 47 s on 16 vCPUs (AMD EPYC).", "Our DFT code, r²SCAN DFPT Γ-point phonons, permittivity and Born charges with their ground state (8 atoms, 75 k-points, further k-points of its own for the field's response): 67 s on 4 vCPUs (Intel Xeon 6975P-C).", "pydefect, finite-size charge corrections, 12 runs: 2 to 3 s each on 4 vCPUs, summing to 33 s.", "Its runs, timed or not, include those on the perfect crystal, and the semilocal search for the defect's structures."]}}